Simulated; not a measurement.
{"formula": "RbMgAcCl6", "space_group": "P-31c", "property": "orbital make-up of the electronic states", "method": {"name": "r²SCAN+rVV10, with Löwdin's projections of the states", "program": "our DFT code", "known_error": "In our tests on 61 crystals, our DFT code and VASP agreed within 0.05 eV on a centre and 1 point on a share nine times in ten, but another choice of orbitals often changes a share by 10 to 60% of itself, and typically moves a centre by 0.1 eV, or by 0.3 for an early metal's d and 0.7 for a metal's p."}, "notes": ["Our DFT code projects the states on free atoms' orbitals, made orthogonal by Löwdin's method, and our own script averages over energy, so counts and shares are approximate.", "A shell's centre is the mean energy of the middle 80% of its filled states, over all its element's atoms, and its marks are the means around their 10% and 90% points. Its count includes its share of the bonds, so a formally empty shell has one too.", "Energies are from the valence-band top, and states are counted down to −12 eV, or −17 for Rb 4p, Ac 6d and Cl 3p. A shell may have gaps between its marks, so its centre is a mean and needn't be a level. Weight in a distant band can pull a mark far out, and the centre too.", "The shares of the highest filled and the lowest empty state are means over any states that are degenerate with them. Those within 0.3 eV can differ, since a flatter band nearby can outweigh that state.", "The d shell of Ac is wide enough to take in part of the neighbours' states, so its weight in the filled states can be too high.", "The f shell of Ac is empty in the free atom, so its count is mixed in from other states, and its weight in the filled states depends much on the projection.", "These states are calculated without spin–orbit coupling, which would split Rb 4p.", "The remaining notes are on the crystal's structure and ground state.", "The gap of a halide in r²SCAN+rVV10 is typically 25 to 35% too narrow, by our tests."], "caution": "Some of these results are doubtful; see the notes after them.", "values": {"filled_shells": {"Rb 4p": {"electrons_per_atom": 6.0, "centre_eV": -8.0, "lower_mark_eV": -8.0, "upper_mark_eV": -8.0}, "Ac 6d": {"electrons_per_atom": 1.5, "centre_eV": null, "lower_mark_eV": null, "upper_mark_eV": -0.5}, "Ac 5f": {"electrons_per_atom": 0.4, "centre_eV": -0.89, "lower_mark_eV": -6.1, "upper_mark_eV": -0.1}, "Cl 3p": {"electrons_per_atom": 5.6, "centre_eV": -0.87, "lower_mark_eV": -2.0, "upper_mark_eV": -0.1}}, "shares_within_0.3_eV_of_the_valence_band_top_percent": {"Cl 3p": 96, "Ac 5f": 1, "Ac 6d": 1, "the rest": 2}, "shares_within_0.3_eV_of_the_conduction_band_bottom_percent": {"Ac 6d": 46, "Cl 3p": 3, "Ac 5f": 1, "the rest": 50}, "shares_of_the_highest_filled_state_percent": {"Cl 3p": 98, "the rest": 1}, "shares_of_the_lowest_empty_state_percent": {"Ac 6d": 18, "Ac 5f": 2, "Cl 3p": 1, "the rest": 80}}, "structure": {"cell": {"a": 7.126, "c": 13.307}, "sites": [["Rb", "2b", 0, 0, 0], ["Mg", "2c", "1/3", "2/3", 0.25], ["Ac", "2d", "2/3", "1/3", 0.25], ["Cl", "12i", 0.039, 0.3902, 0.1386]], "relaxed_in": "r²SCAN+rVV10", "starting_structure": "a calculated one from the Alexandria database"}, "ground_state": {"method": "r²SCAN+rVV10", "program": "our DFT code", "energy_above_hull_meV_per_atom": 110, "magnetic_order": "none"}, "notes_on_the_results": {"notes": ["Part of Ac 6d lies far down, among the s bands, which pull its lower mark down to −13.1 eV, and can pull its centre too, which comes out at −3.73 eV, so neither is given as a value.", "The highest energy at which Rb 4p holds most of the states is −7.92 eV, and the next band begins 5.20 eV above that.", "The rest of the states lies in shells that aren't named, such as most elements' outer s, or in no orbital, as between the atoms. At the conduction-band bottom it is so large that the named shells are a poor description. Most metals' empty p shells aren't projected on, so their neighbours' counts and shares take in part of that weight."]}, "run_times": {"this_property": ["Our DFT code, r²SCAN+rVV10 single point with density of states (18 atoms, 48 k-points, 405-point k-mesh for the density of states): 19 s on 16 vCPUs (AMD EPYC)."]}}